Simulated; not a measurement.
{"formula": "CrIr2", "space_group": "Pnma", "property": "magnetic moments under pressure", "method": {"name": "r²SCAN, from cells of slightly less and more volume with the shape and atoms relaxed, at 0 K", "program": "dft", "known_error": "In our tests of r²SCAN on three strongly magnetic metals, the net moment's fall with pressure was within 12% of the measured one in two of them, but three times too small in YFe₂, and in 29 crystals whose d ln m/d ln V was 1 or more, another meta-GGA found no magnetic order in half, and typically differed by a factor of two in the rest."}, "notes": ["r²SCAN can give V, Cr or Mn moments that are too large, or that the real metal lacks, and may then make it far too soft. In one test, on ten metals in which a third or more of the atoms were of those elements and had at least 1 μB, three bulk moduli were 24 to 43% below the measured ones, and the rest within 18%.", "The values leave out spin–orbit coupling.", "The remaining notes are on the crystal's structure and ground state.", "r²SCAN puts the magnetic metals Cr, Fe and Co too low in energy beside many of their compounds, so one that has been made can seem unstable, most of all where that element is among its competing phases.", "r²SCAN can give a metal moments that are too large, or that the real one lacks, and can choose the wrong order."], "structure": {"cell": {"a": 4.707, "b": 4.269, "c": 8.119}, "sites": [["Cr", "4c", 0.1676, 0.25, 0.1642], ["Ir", "4c", 0.1606, 0.25, 0.8324], ["Ir", "4c", 0.1642, 0.25, 0.4978]], "relaxed_in": "r²SCAN", "starting_structure": "a calculated one from the Alexandria database"}, "values": {"log_moment_slope_with_log_volume": 3.63, "hydrostatic_bulk_modulus_GPa": 266}, "ground_state": {"method": "r²SCAN", "program": "dft", "energy_above_hull_meV_per_atom": 71, "magnetic_order": "antiferromagnetic"}, "notes_on_the_results": {"notes": ["With 2% less and more volume (steps of 0.02 in ln V), and the shape and atoms relaxed, in the same magnetic order, the pressure changes by +5.58 and −5.06 GPa, which is a bulk modulus of 266 GPa. Each 1% of volume changes a by 0.34%, b by 0.33% and c by 0.33%.", "The integral of the spin density's size, which is 0.87 μB per atom, changes by −7.62% when squeezed and by +6.92% when stretched, so d ln m/d ln V is 3.63."]}, "run_times": {"this_property": ["r²SCAN relaxation in a fixed cell, 6 runs (12 atoms, 560 k-points, spin-polarised): from 77 s (3 steps) to 2.8 min (4 steps) on 16 vCPUs (Intel Xeon), summing to 12 min."]}}